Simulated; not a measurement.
{"formula": "HfZr2Pd4Sb4", "space_group": "I-42m", "property": "phonon spectrum", "method": {"name": "harmonic phonons by finite displacements in r²SCAN", "program": "The DFT code for the forces and phonopy 4.13 for the interpolation, with our own scripts for the force constants and sums", "known_error": "In our tests of r²SCAN on insulators without moments, the highest optical frequency at Γ, without any longitudinal shift, was typically 1.3% from the measured one (91 crystals) and the entropy at 298 K 1.2% (62), with nine in ten within about 6 and 4%, but one soft polar mode was 30% too low."}, "notes": ["The force constants are from frozen waves at 4 distinct wavevectors, on a superlattice that is at least 12 Å across.", "The LO–TO splitting is from Born charges and ε∞ found by perturbation theory with r²SCAN.", "The sums over the modes are given whether or not the crystal survives to each temperature, and leave out anharmonicity and thermal expansion.", "An instability between the calculated wavevectors could be missed, as could a weak one to a uniform strain.", "The Debye temperature is that of a Debye spectrum with the same mean frequency, and can lie far from the usual one, which rests on the sound waves.", "The dispersion's lines are in the reciprocal axes of the conventional cell, and run from Γ up to the wave that doubles the primitive cell. A point with * is interpolated, which is least sure for the lowest branches, and can make a real mode imaginary. At ζ = 0 the longitudinal modes have their shift for that direction.", "Wavevectors q are in the reciprocal axes of the conventional cell.", "The values leave out spin–orbit coupling."], "caution": "The crystal's structure or ground state is in some doubt; see the notes after the results.", "structure": {"cell": {"a": 6.337, "c": 12.507}, "sites": [["Hf", "2a", 0, 0, 0], ["Zr", "4d", 0, 0.5, 0.25], ["Pd", "8i", 0.2389, 0.2389, 0.128], ["Sb", "4c", 0, 0.5, 0], ["Sb", "4e", 0, 0, 0.2605]], "relaxed_in": "r²SCAN", "starting_structure": "a calculated one from the Open Quantum Materials Database"}, "values": {"has_imaginary_modes": false, "highest_frequency_cm-1": 219, "optical_frequencies_at_gamma_cm-1": [94, 94, 100, 104, 104, 115, 115, 115, 116, 128, 128, 128, 132, 141, 141, 160, 166, 173, 173, 179, 183, 188, 188, 189, 194, 205, 208, 208, 219, 219], "frequencies_at_zone_boundary_cm-1": {"q = (1/2, 0, 1/2)": [53, 63, 72, 76, 83, 97, 98, 105, 107, 113, 118, 119, 126, 129, 133, 144, 145, 146, 157, 169, 170, 172, 177, 180, 184, 189, 190, 200, 205, 211, 211, 215, 216], "q = (0, 0, 1)": [55, 55, 67, 67, 94, 97, 100, 103, 103, 112, 115, 115, 133, 133, 133, 139, 140, 154, 154, 160, 165, 165, 166, 174, 189, 189, 193, 207, 208, 208, 218, 218, 218], "q = (1/2, 1/2, 0)": [60, 64, 74, 75, 81, 83, 86, 94, 109, 117, 128, 130, 131, 134, 137, 144, 151, 156, 158, 167, 171, 172, 179, 181, 186, 191, 194, 198, 202, 206, 208, 211, 214]}, "dispersion_cm-1": {"(ζ, 0, 0)": {"ζ = 0": [0, 0, 0, 94, 94, 100, 104, 105, 115, 115, 115, 116, 128, 128, 129, 132, 141, 142, 160, 166, 173, 173, 179, 183, 188, 189, 194, 195, 205, 208, 214, 219, 219], "ζ = 1/2*": [58, 62, 66, 78, 88, 91, 100, 104, 108, 111, 116, 119, 126, 130, 137, 140, 142, 149, 163, 165, 170, 172, 179, 180, 184, 188, 191, 200, 206, 207, 213, 214, 217], "ζ = 1": [55, 55, 67, 67, 94, 97, 100, 103, 103, 112, 115, 115, 133, 133, 133, 139, 140, 154, 154, 160, 165, 165, 166, 174, 189, 189, 193, 207, 208, 208, 218, 218, 218]}, "(ζ, ζ, 0)": {"ζ = 0": [0, 0, 0, 94, 94, 100, 104, 105, 115, 115, 115, 116, 128, 128, 129, 132, 141, 142, 160, 166, 173, 173, 179, 183, 188, 189, 194, 195, 205, 208, 214, 219, 219], "ζ = 1/4*": [37, 44, 75, 83, 85, 90, 101, 102, 106, 112, 119, 122, 126, 133, 135, 136, 143, 150, 165, 168, 169, 173, 180, 182, 186, 189, 193, 197, 205, 209, 212, 212, 216], "ζ = 1/2": [60, 64, 74, 75, 81, 83, 86, 94, 109, 117, 128, 130, 131, 134, 137, 144, 151, 156, 158, 167, 171, 172, 179, 181, 186, 191, 194, 198, 202, 206, 208, 211, 214]}, "(0, 0, ζ)": {"ζ = 0": [0, 0, 0, 94, 94, 100, 104, 104, 115, 115, 115, 116, 128, 128, 129, 132, 141, 141, 160, 166, 173, 173, 179, 188, 188, 189, 189, 194, 208, 208, 214, 219, 219], "ζ = 1/2*": [32, 32, 56, 84, 84, 97, 105, 105, 113, 113, 114, 120, 124, 131, 131, 135, 147, 147, 156, 166, 168, 170, 170, 177, 188, 188, 191, 208, 208, 211, 211, 219, 219], "ζ = 1": [55, 55, 67, 67, 94, 97, 100, 103, 103, 112, 115, 115, 133, 133, 133, 139, 140, 154, 154, 160, 165, 165, 166, 174, 189, 189, 193, 207, 208, 208, 218, 218, 218]}}, "density_of_states": {"bin_width_cm-1": 20, "percent_of_modes": [0, 1, 4, 7, 10, 12, 14, 10, 14, 12, 17]}, "mean_frequency_cm-1": 144, "mean_frequency_by_element_cm-1": {"Hf": 121, "Zr": 173, "Pd": 145, "Sb": 135}, "debye_temperature_of_the_mean_frequency_K": 277, "widest_gap_cm-1": 0, "zero_point_energy_meV_per_atom": 26.9, "vibrational_free_energy_meV_per_atom": {"50 K": 26, "100 K": 22, "200 K": 1, "298 K": -32, "600 K": -175, "1000 K": -424}, "vibrational_entropy_J_per_K_mol_atoms": {"50 K": 3.8, "100 K": 12.8, "200 K": 27.0, "298 K": 36.3, "600 K": 53.3, "1000 K": 66.0}, "isochoric_heat_capacity_J_per_K_mol_atoms": {"50 K": 8.2, "100 K": 17.4, "200 K": 22.6, "298 K": 23.9, "600 K": 24.7, "1000 K": 24.8}, "isochoric_specific_heat_at_298_K_J_per_g_K": 0.206, "mean_on_site_force_constant_N_per_m": {"Hf": 174, "Zr": 172, "Pd": 146, "Sb": 146}, "rms_displacement_along_one_axis_at_298_K_Å": {"Hf": 0.071, "Zr": 0.071, "Pd": 0.078, "Sb": 0.076}, "rms_displacement_along_one_axis_at_0_K_Å": {"Hf": 0.03, "Zr": 0.035, "Pd": 0.036, "Sb": 0.035}, "rms_displacement_by_axis_at_298_K_Å": {"Hf": {"c": 0.07, "perpendicular to c": 0.071}, "Zr": {"c": 0.071, "perpendicular to c": 0.071}, "Pd": {"c": 0.078, "perpendicular to c": 0.077}, "Sb": {"c": 0.076, "perpendicular to c": 0.076}}}, "ground_state": {"method": "r²SCAN", "program": "dft", "energy_above_hull_meV_per_atom": 0, "magnetic_order": "none"}, "notes_on_the_results": {"notes": ["The optical frequencies at Γ are without the shift of the longitudinal modes, which takes none above the highest.", "The zone's boundary is listed only where a wave doubles the cell. The softest mode there has 38% of its kinetic energy on Sb, 33% on Pd and 20% on Hf.", "The spectrum has no gap wider than 6 cm⁻¹.", "The remaining notes are on the crystal's structure and ground state.", "Without spin–orbit coupling, a narrow gap in r²SCAN of a compound of Sb, Te, Hg or Tl can be too wide as well as too narrow."]}, "run_times": {"this_property": ["r²SCAN single point (11 atoms, 256 k-points): 30 s on 4 vCPUs (AMD EPYC).", "r²SCAN single point, 45 runs: from 24 s (11 atoms, 256 k-points) to 81 s (22 atoms, 128 k-points) on 16 vCPUs (AMD EPYC), summing to 44 min.", "r²SCAN DFPT permittivity and Born charges with their ground state (11 atoms, 5×5×5 k-mesh, further k-points of its own for the field's response): 37 s on 16 vCPUs (AMD EPYC).", "phonopy, phonon spectrum and thermal properties from given force constants (11 atoms): 3 s on 4 vCPUs (AMD EPYC).", "phonopy, phonon density of states from given force constants (11 atoms): 3 s on 4 vCPUs (AMD EPYC).", "phonopy, phonon dispersion from given force constants (11 atoms): 2 s on 4 vCPUs (AMD EPYC).", "Together these used 12 vCPU-hours."]}}